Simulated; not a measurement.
{"formula": "Ag3PtBr2Cl6", "space_group": "C2/m", "property": "magnetic ground state among collinear orders", "method": {"name": "r²SCAN+rVV10", "program": "dft", "known_error": "On oxides and halides that come out as metals without a U in our tests, it told rightly whether a magnet has a net moment or is an antiferromagnet in 25 of 44, and gave moments to 32 of 38 that have no magnetic order. Its competing phases and elements may have used any of our builds. Put on one zero, their energies agreed within 0.13 meV per atom in nine of ten, but about one magnetic run in fifty ended in another state."}, "notes": ["The values leave out spin–orbit coupling."], "caution": "Some of these results are doubtful; see the notes after them.", "values": {"magnetic_order": "none", "kind_of_order_is_decided_in_this_method": true, "net_moment_μB_per_formula_unit": 0.0}, "structure": {"cell": {"a": 13.587, "b": 7.281, "c": 5.712, "beta": 92.03}, "sites": [["Ag", "2a", 0, 0, 0], ["Ag", "4f", 0.25, 0.25, 0.5], ["Pt", "2d", 0, 0.5, 0.5], ["Br", "4i", 0.1795, 0, 0.1888], ["Cl", "4i", 0.3671, 0, 0.746], ["Cl", "8j", 0.0779, 0.2694, 0.7249]], "relaxed_in": "r²SCAN+rVV10", "starting_structure": "a calculated one from the Alexandria database"}, "ground_state": {"method": "r²SCAN+rVV10", "program": "dft", "energy_above_hull_meV_per_atom": 25}, "notes_on_the_results": {"notes": ["No lower state came from starting with parallel or opposed spins.", "The ground state's Fermi level lies about 0.4 eV below a gap of about 0.7 eV, with 1 hole between them for every 12 atoms.", "In our runs, under 1% of the halogen-rich crystals that began from a measured structure were metals without moments. So the real crystal may distort, split its valences or take moments, and have a gap, though HSE06 seldom opened one in such a metal's own structure."]}}